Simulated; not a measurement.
{"formula": "NaGaO2", "space_group": "Pna2_1", "property": "point defect", "of": {"defect": "F on O's site", "site": ["O", "4a", 0.0398, 0.5888, 0.3617]}, "method": {"name": "HSE06 supercell at one k-point, with the atoms held where r²SCAN left them after a search in PBEsol, and corrected for its size", "program": "VASP 6.6.1, with our DFT code for the band gap and the permittivities, and pydefect 0.10.1 for the correction"}, "notes": ["Only the nearest neighbours are listed, so longer bonds may be left out.", "The remaining notes are on the crystal's structure and ground state.", "The gap in r²SCAN is typically 20 to 30% too narrow, by our tests."], "caution": "Some of these results are doubtful; see the notes after them.", "values": {"host_band_gap_eV": 4.66, "stable_charges": null, "transition_levels": [{"charges": "+1/-1", "above_valence_band_eV": null, "below_conduction_band_eV": null}]}, "structure": {"cell": {"a": 5.516, "b": 7.189, "c": 5.284}, "sites": [["Na", "4a", 0.0673, 0.1225, 0], ["Ga", "4a", 0.0639, 0.6262, 0.0159], ["O", "4a", 0.0398, 0.5888, 0.3617], ["O", "4a", 0.1124, 0.1632, 0.4353]], "relaxed_in": "r²SCAN", "starting_structure": "a measured one from the Crystallography Open Database"}, "ground_state": {"method": "r²SCAN", "program": "our DFT code", "energy_above_hull_meV_per_atom": 0, "magnetic_order": "none"}, "notes_on_the_results": {"notes": ["Charges from +1 to −1 were calculated, in a supercell of 64 atoms whose images lie 10.5 Å apart. There, at one mean-value k-point, away from Γ, VASP relaxed 13 defect structures with PBEsol, and then, with r²SCAN, the best at each charge that the defect held. A relaxation stops, often at its first step in the second functional, once it is predicted to gain under 4 meV more in the first or 8 meV in the second, and that gain is counted. One that runs out of steps may have up to 50 meV left. The size correction (after Kumagai and Oba) uses a static permittivity of 5.3 to 6.8 by axis. Of two sites it is on the one that is lowest at a charge of +1, by 0.03 eV in PBEsol. Its other charges were started only there, and on another site its levels may differ.", "VASP then ran HSE06 on three of the defect's structures and on the perfect cell, with the atoms held. Those are the states that were stable in r²SCAN or might become so, and the hybrid hasn't tested any other charge. The valence-band top is the perfect cell's highest level, moved by r²SCAN's step from its k-point to the true top, and the gap of 4.7 eV is HSE06's by our DFT code.", "As the Fermi level rises through the gap, the defect's charge seems to go from +1 to −1. (+1/−1) isn't settled: at a charge of 0, the study in r²SCAN, with self-interaction taken out, traps its electron, and the hybrid binds it less than that study does, and by under 0.6 eV if at all, on a structure from that study. Whatever that state's energy, the charges +1 and −1 cross 4.51 eV above the valence-band top and 0.15 eV below the conduction-band bottom, so the donor level is at least that deep. The charge of −1 may not be stable at all, since the state at a charge of 0 may lie lower.", "Counting from the valence-band top, the study from r²SCAN's energies, in the same gap, has (+1/0) at 4.03 eV; (0/−1) unsettled at 4.60 eV. That study's energy at a charge of 0 isn't plain r²SCAN's, whose self-interaction tends to spread a carrier. The trapped electron's energy is taken from its orbital, as calculated in the same structure without that carrier. Not all of that study's levels are settled.", "At a charge of +1, it has 2 Ga at 2.00 Å and 2 Na at 2.36 to 2.40 Å, where O had 2 Ga at 1.84 Å and 2 Na at 2.29 Å. At a charge of −1, it has 2 Na at 2.06 to 2.09 Å and 2 Ga at 2.17 to 2.38 Å, where O had 2 Ga at 1.84 Å and 2 Na at 2.29 Å (of which 1 Ga is now 2.81 Å away), and lies 1.4 Å off the site.", "With self-interaction taken out, the study in r²SCAN traps an electron 0.62 eV from the conduction-band bottom, at a charge of 0. Methods can differ by half an eV or more on such a carrier, even on one structure.", "These further numbers aren't settled. A state at a charge of 0 isn't counted, since a carrier is bound less than in r²SCAN with its self-interaction taken out. If it is counted, then by HSE06's own states, at +1, 0 and −1, (+1/0) lies 0.19 eV inside the conduction band.", "HSE06 often makes so wide a gap too narrow, by a few tenths of an eV or, in the widest, by over 2 eV, so levels may lie further from one edge or both than is given, and one just inside the true gap may be missed."], "on_the_method": {"known_error": "Twenty donors' levels were 0.13 eV from measured ones on average, but the eight deeper than 0.1 eV were 0.3 off and the worst 1.2."}}, "run_times": {"this_property": ["Our DFT code, r²SCAN single point (16 atoms, 48 k-points): 7 s on 4 vCPUs (AMD EPYC).", "Our DFT code, HSE06 single point with band energies (16 atoms, 36 k-points, bands at 1 k-point): 28 s on 16 vCPUs (Intel Xeon).", "Our DFT code, r²SCAN single point with band energies (16 atoms, 96 k-points, bands at 4 k-points): 17 s on 4 vCPUs (Intel Xeon 6975P-C).", "Our DFT code, r²SCAN DFPT Γ-point phonons, permittivity and Born charges with their ground state (16 atoms, 48 k-points, further k-points of its own for the field's response): 1.7 min on 4 vCPUs (Intel Xeon 6975P-C).", "pydefect, finite-size charge corrections, 20 runs: 2 s each on 4 vCPUs, summing to 40 s.", "Its runs, timed or not, include those on the perfect crystal, and the semilocal search for the defect's structures."]}}